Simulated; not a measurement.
{"material": "SrZrO₃/BaHf₀.₇₅Sn₀.₂₅O₃ on BaHf₀.₇₅Sn₀.₂₅O₃(001)", "family": "junctions of perovskite oxides", "design": {"substrate": "BaHf0.75Sn0.25O3", "face": "001", "first": "SrZrO3", "second": "BaHf0.75Sn0.25O3"}, "junction": "SrZrO₃/BaHf₀.₇₅Sn₀.₂₅O₃ on BaHf₀.₇₅Sn₀.₂₅O₃(001)", "structure": "perovskite", "substrate": "BaHf₀.₇₅Sn₀.₂₅O₃", "face": "(001)", "method": {"program": "dft", "version": "0.2.0 for most permittivities and relaxations of superlattices", "settings": "PAW at 520 eV. Each layer is relaxed in r²SCAN as a strained bulk crystal. Its band edges are those of a dielectric-dependent hybrid, which is PBE0 with its share of exact exchange set once to the inverse of the layer's electronic permittivity in r²SCAN. r²SCAN adds the shifts from a finer k-mesh and from spin–orbit coupling. The potentials at the atoms of an r²SCAN superlattice line up the two layers, whose middles are held while the interfaces relax, and the barriers are the mean of its two interfaces'."}, "check_against_measurements": {"summary": "The barrier for holes was compared with five measured junctions (Schafranek et al., 2011; Treske et al., 2015; Baniecki et al., 2017; Kim et al., 2019; Hoffmann et al., 2026), which are too few for a verdict. Two of the five are photoemission values that their authors think 0.3 and 0.4 eV too small, and two more junctions were left out since laboratories disagree. Its mean error was 0.58 eV in a value, more than the measured values' mean size of 0.34 eV, and 0.43 eV in a change between two junctions, which beats predicting no change (0.73 eV) only through one of the five. Two barriers calculated as 1.1 eV were measured as 0.16 and 0.30 eV, and one calculated as −0.54 eV as 0.15 eV. HSE06, which hadn't been chosen beforehand, did better on the same five, with 0.37 eV in a value and 0.16 eV in a change. The barrier for electrons did worse than predicting no change, with a mean error of 1.2 eV on six junctions, whose values were derived from valence offsets and gaps, or from tunnelling fits that their authors call underestimates (Kim et al., 2017 and 2019; Cho et al., 2021). Alloys and the gaps are unchecked.", "properties": {"barrier for holes": {"bar": "missed, with too few cases, an error in a change of 0.43 eV, against a bar of 0.35 and 0.73 for predicting no change, and an error in a value of 0.58 eV, against a bar of 0.17", "least_change_taken_as_resolved": "0.75 eV"}}, "failed": {"barrier for electrons": "an error in a change of 0.83 eV, against a bar of 0.13 and 0.27 for predicting no change"}}, "warnings": "An alloy is one small ordered cell, the interfaces are undoped, and the atoms don't vibrate. Whether a layer could be grown, or would relax its strain, separate or take another structure, is untested. Each bulk layer keeps a centre of inversion, so a ferroelectric is calculated unpolarised. The superlattice's free planes can polarise. In five junctions with a titanate, barring their moves in the plane changed the r²SCAN line-up by up to 0.05 eV. Relaxed in the DFT code's r²SCAN, eleven alloys' lattice constants lay from 0.1% below to 0.8% above the interpolated ones, so an alloy's strains can be out by that much. Two B cations in equal amounts are in rock-salt order, whose gap may be far from a random alloy's. The layers share an AO plane at one interface and a BO₂ plane at the other, and the barriers are the mean of the two. Those planes leave no charge even where the cations' valences differ, so any electron gas is left out.", "definitions": "The barrier for electrons is the second layer's conduction edge less the first's, and that for holes is the first's valence edge less the second's. Of the four methods, the last is the result, and the only one that the check against measurements speaks of. The substrate only sets the lattice in the plane. Strain is positive under tension, against a lattice that in an alloy is interpolated linearly between calculated ones.", "barriers_from_the_first_layer_into_the_second_eV": {"r²SCAN": {"electrons": 0.237, "holes": -0.084}, "HSE06": {"electrons": 0.223, "holes": -0.085}, "dielectric-dependent hybrid": {"electrons": 0.22, "holes": -0.098}, "that hybrid with spin–orbit coupling": {"electrons": 0.21, "holes": -0.096}}, "calculated_alignment": "between straddling and staggered, as one barrier is under 0.1 eV", "layers": [{"material": "SrZrO₃", "is_an_ordered_model_of_an_alloy": false, "strains_along_the_cell_vectors_in_the_plane_percent": [1.36, 1.36], "principal_strains_in_the_plane_percent": [1.36, 1.36], "strain_along_the_growth_percent": -0.94, "mean_bonds_A": {"Zr–O": 2.111}, "mean_B_O_B_angles_degrees": {"in the plane": 157.8, "across the plane": 154.0}, "electronic_permittivity_r2scan": 4.25, "share_of_exact_exchange": 0.235, "orbitals_of_the_edges_r2scan": {"valence": {"O 2p": 0.983, "Zr 5s": 0.005, "Sr 5s": 0.005}, "conduction": {"O 2p": 0.019, "Zr 4d": 0.971, "Sr 5s": 0.007}}, "gap_eV": {"r²SCAN": 4.245, "HSE06": 5.273, "dielectric-dependent hybrid": 5.893, "that hybrid with spin–orbit coupling": 5.873}, "structure_before_relaxing_A": {"symbols": ["O", "O", "O", "O", "O", "O", "O", "O", "O", "O", "O", "O", "Zr", "Zr", "Zr", "Zr", "Sr", "Sr", "Sr", "Sr"], "cell": [[5.891, 0.0, 0.0], [0.0, 5.891, 0.0], [0.0, 0.0, 8.153682]], "positions": [[1.325475, 1.620025, -0.203827], [4.270975, 1.325475, 0.203827], [1.620025, 4.565525, -0.203827], [4.565525, 4.270975, 0.203827], [0.294571, 0.0, 2.03842], [2.650929, 2.9455, 2.03842], [1.325475, 1.620025, 4.280668], [4.270975, 1.325475, 3.873014], [1.620025, 4.565525, 4.280668], [4.565525, 4.270975, 3.873014], [-0.294571, 0.0, 6.115261], [3.240071, 2.9455, 6.115261], [0.0, 0.0, 0.0], [2.9455, 2.9455, 0.0], [0.0, 0.0, 4.076841], [2.9455, 2.9455, 4.076841], [2.9455, 0.0, 2.03842], [0.0, 2.9455, 2.03842], [2.9455, 0.0, 6.115261], [0.0, 2.9455, 6.115261]]}, "structure_after_relaxing_A": {"symbols": ["O", "O", "O", "O", "O", "O", "O", "O", "O", "O", "O", "O", "Zr", "Zr", "Zr", "Zr", "Sr", "Sr", "Sr", "Sr"], "cell": [[5.891, 0.0, 0.0], [0.0, 5.891, 0.0], [0.0, 0.0, 8.14261]], "positions": [[1.301515, 1.645811, 7.815237], [4.247015, 1.299689, 0.327373], [1.643985, 4.591311, 7.815237], [4.589485, 4.245189, 0.327373], [0.45662, 0.108208, 2.035653], [2.48888, 3.053708, 2.035653], [1.301515, 1.645811, 4.398678], [4.247015, 1.299689, 3.743932], [1.643985, 4.591311, 4.398678], [4.589485, 4.245189, 3.743932], [5.43438, -0.108208, 6.106958], [3.40212, 2.837292, 6.106958], [0.0, -0.0, -0.0], [2.9455, 2.9455, -0.0], [0.0, -0.0, 4.071305], [2.9455, 2.9455, 4.071305], [2.983021, -0.162199, 2.035653], [-0.037521, 2.783301, 2.035653], [2.907979, 0.162199, 6.106958], [0.037521, 3.107699, 6.106958]]}}, {"material": "BaHf₀.₇₅Sn₀.₂₅O₃", "is_an_ordered_model_of_an_alloy": true, "strains_along_the_cell_vectors_in_the_plane_percent": [0.0, 0.0], "principal_strains_in_the_plane_percent": [0.0, 0.0], "strain_along_the_growth_percent": -0.02, "mean_bonds_A": {"Hf–O": 2.084, "Sn–O": 2.077}, "mean_B_O_B_angles_degrees": {"in the plane": 179.9, "across the plane": 180.0}, "electronic_permittivity_r2scan": 4.27, "share_of_exact_exchange": 0.234, "orbitals_of_the_edges_r2scan": {"valence": {"O 2p": 1.0}, "conduction": {"Hf 5d": 0.996}}, "gap_eV": {"r²SCAN": 4.398, "HSE06": 5.41, "dielectric-dependent hybrid": 6.015, "that hybrid with spin–orbit coupling": 5.987}, "structure_before_relaxing_A": {"symbols": ["O", "O", "O", "O", "O", "O", "O", "O", "O", "O", "O", "O", "Hf", "Hf", "Hf", "Sn", "Ba", "Ba", "Ba", "Ba"], "cell": [[5.891, 0.0, 0.0], [0.0, 5.891, 0.0], [0.0, 0.0, 8.331]], "positions": [[1.325475, 1.620025, -0.208278], [4.270975, 1.325475, 0.208278], [1.620025, 4.565525, -0.208278], [4.565525, 4.270975, 0.208278], [0.294545, 0.0, 2.08275], [2.650955, 2.9455, 2.08275], [1.325475, 1.620025, 4.373778], [4.270975, 1.325475, 3.957222], [1.620025, 4.565525, 4.373778], [4.565525, 4.270975, 3.957222], [-0.294545, 0.0, 6.24825], [3.240045, 2.9455, 6.24825], [0.0, 0.0, 0.0], [2.9455, 2.9455, 0.0], [0.0, 0.0, 4.1655], [2.9455, 2.9455, 4.1655], [2.9455, 0.0, 2.08275], [0.0, 2.9455, 2.08275], [2.9455, 0.0, 6.24825], [0.0, 2.9455, 6.24825]]}, "structure_after_relaxing_A": {"symbols": ["O", "O", "O", "O", "O", "O", "O", "O", "O", "O", "O", "O", "Hf", "Hf", "Hf", "Sn", "Ba", "Ba", "Ba", "Ba"], "cell": [[5.891, 0.0, 0.0], [0.0, 5.891, 0.0], [2.2e-05, 2.1e-05, 8.328942]], "positions": [[1.473901, 1.472417, 8.328313], [4.41856, 1.47384, 0.000759], [1.472462, 4.417181, 8.328183], [4.417122, 4.418604, 0.000629], [0.000835, -9.7e-05, 2.084937], [2.944625, 2.94573, 2.089115], [1.476079, 1.475813, 4.165107], [4.415243, 1.476116, 4.163724], [1.475779, 4.414905, 4.165218], [4.414943, 4.415208, 4.163836], [5.890187, 0.000118, 6.244005], [2.946397, 2.945291, 6.239827], [0.0, 0.0, 0.0], [2.9455, 2.9455, 0.0], [1.1e-05, 1.1e-05, 4.164471], [2.945511, 2.945511, 4.164471], [2.945509, -6.5e-05, 2.089425], [-4.3e-05, 2.945322, 2.089396], [2.945513, 8.6e-05, 6.239517], [6.5e-05, 2.945699, 6.239547]]}}], "superlattice": {"thicknesses_A": {"BaHf₀.₇₅Sn₀.₂₅O₃": 22.9, "SrZrO₃": 26.5}, "atoms_held": [1, 3, 6, 8, 11, 14, 17, 20, 23, 26, 29, 31, 34, 36, 39, 42, 45, 48, 51, 53, 56, 59, 63, 66, 70, 73, 76, 79, 82, 85, 89, 92, 95, 98, 102, 105, 108, 111, 115, 118], "structure_before_relaxing_A": {"symbols": ["O", "O", "O", "O", "O", "O", "O", "O", "O", "O", "O", "O", "O", "O", "O", "O", "O", "O", "O", "O", "O", "O", "O", "O", "O", "O", "O", "O", "O", "O", "O", "O", "O", "Hf", "Hf", "Hf", "Hf", "Hf", "Hf", "Hf", "Hf", "Sn", "Sn", "Sn", "Ba", "Ba", "Ba", "Ba", "Ba", "Ba", "Ba", "Ba", "Ba", "Ba", "Ba", "O", "O", "O", "O", "O", "O", "O", "O", "O", "O", "O", "O", "O", "O", "O", "O", "O", "O", "O", "O", "O", "O", "O", "O", "O", "O", "O", "O", "O", "O", "O", "O", "O", "O", "O", "O", "O", "O", "O", "Zr", "Zr", "Zr", "Zr", "Zr", "Zr", "Zr", "Zr", "Zr", "Zr", "Zr", "Zr", "Zr", "Sr", "Sr", "Sr", "Sr", "Sr", "Sr", "Sr", "Sr", "Sr", "Sr", "Sr", "Sr", "Sr"], "cell": [[5.891, 0.0, 0.0], [0.0, 5.891, 0.0], [6e-05, 5.8e-05, 49.368073]], "positions": [[1.473939, 1.472454, 49.367444], [1.473901, 1.472417, 8.328313], [1.473923, 1.472438, 16.657255], [4.418582, 1.473861, 8.329701], [4.418604, 1.473882, 16.658643], [1.4725, 4.417218, 49.367314], [1.472462, 4.417181, 8.328183], [1.472484, 4.417202, 16.657125], [4.417144, 4.418625, 8.329571], [4.417166, 4.418646, 16.658513], [0.000835, 5.890903, 2.084937], [0.000857, 5.890924, 10.413879], [0.000879, 5.890945, 18.742821], [2.944625, 2.94573, 2.089115], [2.944647, 2.945751, 10.418057], [2.944669, 2.945772, 18.746999], [1.476079, 1.475813, 4.165107], [1.476101, 1.475834, 12.494049], [1.476123, 1.475855, 20.822991], [4.415243, 1.476116, 4.163724], [4.415265, 1.476137, 12.492666], [4.415287, 1.476158, 20.821608], [1.475779, 4.414905, 4.165218], [1.475801, 4.414926, 12.49416], [1.475823, 4.414947, 20.823102], [4.414943, 4.415208, 4.163836], [4.414965, 4.415229, 12.492778], [4.414987, 4.41525, 20.82172], [5.890187, 0.000118, 6.244005], [5.890209, 0.000139, 14.572947], [2.946397, 2.945291, 6.239827], [2.946419, 2.945312, 14.568769], [2.946441, 2.945333, 22.897711], [-0.0, -0.0, -0.0], [2.2e-05, 2.1e-05, 8.328942], [4.4e-05, 4.2e-05, 16.657884], [2.945522, 2.945521, 8.328942], [2.945544, 2.945542, 16.657884], [1.1e-05, 1.1e-05, 4.164471], [3.3e-05, 3.2e-05, 12.493413], [5.5e-05, 5.3e-05, 20.822355], [2.945511, 2.945511, 4.164471], [2.945533, 2.945532, 12.493413], [2.945555, 2.945553, 20.822355], [2.945509, 5.890935, 2.089425], [2.945531, 5.890956, 10.418367], [2.945553, 5.890977, 18.747309], [5.890957, 2.945322, 2.089396], [5.890979, 2.945343, 10.418338], [5.891001, 2.945364, 18.74728], [2.945513, 8.6e-05, 6.239517], [2.945535, 0.000107, 14.568459], [6.5e-05, 2.945699, 6.239547], [8.7e-05, 2.94572, 14.568489], [0.000109, 2.945741, 22.897431], [1.301576, 1.645869, 24.61287], [1.301576, 1.645869, 32.75548], [1.301576, 1.645869, 40.89809], [4.247076, 1.299747, 25.267616], [4.247076, 1.299747, 33.410226], [4.247076, 1.299747, 41.552836], [4.247015, 1.299689, 0.327373], [1.644046, 4.591369, 24.61287], [1.644046, 4.591369, 32.75548], [1.644046, 4.591369, 40.89809], [4.589546, 4.245247, 25.267616], [4.589546, 4.245247, 33.410226], [4.589546, 4.245247, 41.552836], [4.589485, 4.245189, 0.327373], [0.45668, 0.108266, 26.975896], [0.45668, 0.108266, 35.118506], [0.45668, 0.108266, 43.261116], [2.48894, 3.053766, 26.975896], [2.488941, 3.053766, 35.118506], [2.48894, 3.053766, 43.261116], [1.301576, 1.645869, 29.338921], [1.301576, 1.645869, 37.481531], [1.301576, 1.645869, 45.624141], [4.247076, 1.299747, 28.684175], [4.247076, 1.299747, 36.826785], [4.247076, 1.299747, 44.969395], [1.644046, 4.591369, 29.338921], [1.644046, 4.591369, 37.481531], [1.644046, 4.591369, 45.624141], [4.589546, 4.245247, 28.684175], [4.589546, 4.245247, 36.826785], [4.589546, 4.245247, 44.969395], [5.43444, 5.78285, 22.904591], [5.434441, 5.78285, 31.047201], [5.434441, 5.78285, 39.189811], [5.434441, 5.78285, 47.332421], [3.402181, 2.83735, 31.047201], [3.40218, 2.83735, 39.189811], [3.40218, 2.83735, 47.332421], [6e-05, 5.8e-05, 24.940243], [6e-05, 5.8e-05, 33.082853], [6e-05, 5.8e-05, 41.225463], [2.945561, 2.945558, 24.940243], [2.945561, 2.945558, 33.082853], [2.94556, 2.945558, 41.225463], [2.9455, 2.9455, -0.0], [6e-05, 5.8e-05, 29.011548], [6e-05, 5.8e-05, 37.154158], [6e-05, 5.8e-05, 45.296768], [2.94556, 2.945558, 29.011548], [2.94556, 2.945558, 37.154158], [2.945561, 2.945558, 45.296768], [2.983082, 5.728859, 26.975896], [2.983082, 5.728859, 35.118506], [2.983082, 5.728859, 43.261116], [5.85354, 2.783359, 26.975896], [5.85354, 2.783359, 35.118506], [5.85354, 2.783359, 43.261116], [2.90804, 0.162257, 22.904591], [2.90804, 0.162257, 31.047201], [2.90804, 0.162257, 39.189811], [2.90804, 0.162257, 47.332421], [0.037581, 3.107757, 31.047201], [0.037581, 3.107757, 39.189811], [0.037581, 3.107757, 47.332421]]}, "structure_after_relaxing_A": {"symbols": ["O", "O", "O", "O", "O", "O", "O", "O", "O", "O", "O", "O", "O", "O", "O", "O", "O", "O", "O", "O", "O", "O", "O", "O", "O", "O", "O", "O", "O", "O", "O", "O", "O", "Hf", "Hf", "Hf", "Hf", "Hf", "Hf", "Hf", "Hf", "Sn", "Sn", "Sn", "Ba", "Ba", "Ba", "Ba", "Ba", "Ba", "Ba", "Ba", "Ba", "Ba", "Ba", "O", "O", "O", "O", "O", "O", "O", "O", "O", "O", "O", "O", "O", "O", "O", "O", "O", "O", "O", "O", "O", "O", "O", "O", "O", "O", "O", "O", "O", "O", "O", "O", "O", "O", "O", "O", "O", "O", "O", "Zr", "Zr", "Zr", "Zr", "Zr", "Zr", "Zr", "Zr", "Zr", "Zr", "Zr", "Zr", "Zr", "Sr", "Sr", "Sr", "Sr", "Sr", "Sr", "Sr", "Sr", "Sr", "Sr", "Sr", "Sr", "Sr"], "cell": [[5.891, 0.0, 0.0], [0.0, 5.891, 0.0], [6e-05, 5.8e-05, 49.368073]], "positions": [[1.360367, 1.578899, 49.137665], [1.473901, 1.472417, 8.328313], [1.467592, 1.478781, 16.630813], [4.418582, 1.473861, 8.329701], [4.414713, 1.473315, 16.693491], [1.569343, 4.535213, 49.138472], [1.472462, 4.417181, 8.328183], [1.474411, 4.421458, 16.617382], [4.417144, 4.418625, 8.329571], [4.419723, 4.415184, 16.682726], [0.146549, 5.896259, 2.07979], [0.000857, 5.890924, 10.413879], [0.085048, 5.872675, 18.740109], [2.80105, 2.950836, 2.103184], [2.944647, 2.945751, 10.418057], [2.845705, 2.962578, 18.745923], [1.486659, 1.458741, 4.23164], [1.476101, 1.475834, 12.494049], [1.508249, 1.448281, 20.921984], [4.423642, 1.483524, 4.112026], [4.415265, 1.476137, 12.492666], [4.432672, 1.488524, 20.686181], [1.45882, 4.40072, 4.231727], [1.475801, 4.414926, 12.49416], [1.493884, 4.433017, 20.955947], [4.403521, 4.42351, 4.112083], [4.414965, 4.415229, 12.492778], [4.400828, 4.437531, 20.733208], [5.855234, -0.000201, 6.244489], [5.890209, 0.000139, 14.572947], [2.98445, 2.944833, 6.241974], [2.946419, 2.945312, 14.568769], [3.150484, 2.849133, 22.857095], [-0.02105, 0.026614, -0.015138], [2.2e-05, 2.1e-05, 8.328942], [0.006983, 0.000204, 16.657837], [2.945522, 2.945521, 8.328942], [2.936701, 2.948407, 16.655531], [0.012706, -0.002365, 4.163665], [3.3e-05, 3.2e-05, 12.493413], [-0.008906, 0.008873, 20.822264], [2.933969, 2.943438, 4.169794], [2.945533, 2.945532, 12.493413], [2.961233, 2.951836, 20.815082], [2.94984, 5.885828, 2.110239], [2.945531, 5.890956, 10.418367], [2.948273, 5.894961, 18.747472], [5.880108, 2.939722, 2.110122], [5.890979, 2.945343, 10.418338], [5.889987, 2.950842, 18.733136], [2.949189, -0.001062, 6.24363], [2.945535, 0.000107, 14.568459], [-0.004975, 2.944296, 6.24388], [8.7e-05, 2.94572, 14.568489], [0.019786, 2.972164, 22.849909], [1.316576, 1.645757, 24.776984], [1.301576, 1.645869, 32.75548], [1.302067, 1.646482, 40.89601], [4.270302, 1.304841, 25.196686], [4.247076, 1.299747, 33.410226], [4.246649, 1.300994, 41.554259], [4.306465, 1.356521, 0.1662], [1.716143, 4.642628, 24.648441], [1.644046, 4.591369, 32.75548], [1.643385, 4.592039, 40.895843], [4.620789, 4.232282, 25.197124], [4.589546, 4.245247, 33.410226], [4.589454, 4.246324, 41.554022], [4.537415, 4.312983, 0.165019], [0.432656, 0.058909, 26.985084], [0.45668, 0.108266, 35.118506], [0.455639, 0.113515, 43.258399], [2.525737, 3.08533, 26.972462], [2.488941, 3.053766, 35.118506], [2.48876, 3.059382, 43.257651], [1.299734, 1.649101, 29.315173], [1.301576, 1.645869, 37.481531], [1.280181, 1.670882, 45.611371], [4.244665, 1.292319, 28.674115], [4.247076, 1.299747, 36.826785], [4.23173, 1.289251, 44.988852], [1.648585, 4.589258, 29.349783], [1.644046, 4.591369, 37.481531], [1.664817, 4.615839, 45.612027], [4.603451, 4.230974, 28.701941], [4.589546, 4.245247, 36.826785], [4.603199, 4.234485, 44.989245], [5.605546, 5.908357, 22.874574], [5.433029, 5.788717, 31.050192], [5.434441, 5.78285, 39.189811], [5.494088, 5.806889, 47.329194], [3.402936, 2.82829, 31.047498], [3.40218, 2.83735, 39.189811], [3.342169, 2.86003, 47.328605], [0.041067, -0.024322, 24.947253], [6e-05, 5.8e-05, 33.082853], [-5.9e-05, 3.8e-05, 41.223756], [2.94387, 2.931901, 24.942693], [2.945561, 2.945558, 33.082853], [2.945402, 2.945706, 41.222805], [2.967015, 2.972502, -0.008331], [-0.002194, -0.005198, 29.016631], [6e-05, 5.8e-05, 37.154158], [0.009355, -0.001451, 45.293482], [2.954832, 2.950473, 29.013393], [2.94556, 2.945558, 37.154158], [2.933848, 2.944249, 45.290099], [2.98145, 5.738827, 26.939398], [2.983082, 5.728859, 35.118506], [2.984112, 5.72626, 43.264999], [5.874878, 2.775287, 26.975775], [5.85354, 2.783359, 35.118506], [5.851109, 2.780036, 43.265144], [2.97614, 0.070459, 22.813979], [2.907407, 0.164987, 31.045425], [2.90804, 0.162257, 39.189811], [2.932108, 0.147113, 47.356275], [0.040879, 3.106625, 31.042567], [0.037581, 3.107757, 39.189811], [0.012218, 3.092118, 47.356114]]}}, "run_times": ["r²SCAN relaxation of a strained layer in the DFT code, 4 runs (20 atoms): 38 to 92 s each on 16 vCPUs (AMD EPYC, Intel Xeon).", "r²SCAN bands and permittivity of a strained layer in the DFT code, 2 runs (20 atoms): 67 to 142 s each on 16 vCPUs (AMD EPYC).", "r²SCAN, HSE06, dielectric-dependent hybrid and spin–orbit levels of a strained layer in the DFT code, 2 runs (20 atoms): 139 to 427 s each on 16 vCPUs (AMD EPYC).", "r²SCAN relaxation of the superlattice (120 atoms): 705 s on 16 vCPUs (Intel Xeon)."]}